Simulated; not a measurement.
{"formula": "Ta2O5", "space_group": "C2/c", "property": "point defect", "of": {"defect": "Ir on Ta's site"}, "method": {"name": "HSE06 supercell at one k-point, with the atoms relaxed from where r²SCAN left them after a search in PBEsol, and corrected for its size, with r²SCAN's changes of energy in a larger supercell of 168 atoms", "program": "VASP 6.6.1, with our DFT code for the band gap and the permittivities, and pydefect 0.10.1 for the correction", "known_error": "Twelve levels of V to Ni in five semiconductors, none an oxide or halide, lay 0.2 eV too near the valence band on average and up to 0.75; those tests had no larger supercell, no relaxation in the hybrid and no 4d or 5d guest. This method failed a later check on impurities of many sorts, though it would have passed without the cases in Ge. It missed 11 of 52 measured levels, and we allowed at most a fifth. With each missed one put at a band edge, it was off by 17% of the gap on average, and a guess of mid-gap by 24%. That leaves out 54 more, which it hadn't settled or hadn't been run for. Of the 33 in hosts other than Ge it missed 2, and was off by 9%, against that guess's 24%."}, "notes": ["Charges from +4 to −4 were calculated, in a supercell of 70 atoms whose images lie 9.7 Å apart. There, at one mean-value k-point, away from Γ, VASP relaxed 98 defect structures with PBEsol, and then, with r²SCAN, the best at each charge that the defect held. A relaxation stops, often at its first step in the second functional, once it is predicted to gain under 4 meV more in the first or 8 meV in the second, and that gain is counted. One that runs out of steps may have up to 50 meV left. The size correction (after Kumagai and Oba) uses a static permittivity of 20 to 47 by axis.", "Where Ir has a partly filled d or f shell, its levels are less sure, since its starting structures and spins come from semilocal functionals, and a hybrid too can misplace such a shell.", "Each charge's spin was chosen at a k-point that splits degenerate levels, and in PBEsol unless another came close there, so a higher one may be the true one. Only the nearest neighbours are listed, so longer bonds may be left out.", "In such a compound of Ta, HSE06's gap may be too wide as well as too narrow, and the levels' depths err with it.", "Spin–orbit coupling is left out, though it is strong in the 5d shell of Ir, so any level or spin that involves that shell is less sure.", "The remaining notes are on the crystal's structure and ground state.", "In a wide-gap oxide of Ti, V, Nb, Ta, Mo or W, the gap in r²SCAN is typically 0 to 15% below the measured edge of absorption, by our tests."], "caution": "Some of these results are doubtful; see the notes after them.", "values": {"host_band_gap_eV": 4.7, "stable_charges": [3, 2, 1, 0, -1, -2], "transition_levels": [{"charges": "+3/+2", "above_valence_band_eV": 0.34, "below_conduction_band_eV": 4.36}, {"charges": "+2/+1", "above_valence_band_eV": 0.62, "below_conduction_band_eV": 4.09}, {"charges": "+1/0", "above_valence_band_eV": 1.52, "below_conduction_band_eV": 3.18}, {"charges": "0/-1", "above_valence_band_eV": 2.14, "below_conduction_band_eV": 2.57}, {"charges": "-1/-2", "above_valence_band_eV": 2.63, "below_conduction_band_eV": 2.08}], "capture_of_a_carrier": {"charge_before": 0, "captures": "electron", "zero_phonon_line_eV": 2.57, "relaxation_energy_eV": 0.95, "mean_phonon_energy_meV": 82, "huang_rhys_factor": 11.6, "classical_barrier_to_nonradiative_capture_eV": 0.68, "emission_peak_if_radiative_eV": 1.61, "emission_width_at_300_K_eV": 0.69}}, "structure": {"cell": {"a": 12.82, "b": 4.867, "c": 5.534, "beta": 103.83}, "sites": [["Ta", "8f", 0.1403, 0.2463, 0.2653], ["O", "4e", 0, 0.1032, 0.25], ["O", "8f", 0.1103, 0.4452, 0.975], ["O", "8f", 0.2049, 0.0707, 0.6276]], "relaxed_in": "r²SCAN", "starting_structure": "a calculated one from the Open Quantum Materials Database"}, "ground_state": {"method": "r²SCAN", "program": "our DFT code", "energy_above_hull_meV_per_atom": 0, "magnetic_order": "none"}, "notes_on_the_results": {"notes": ["VASP then relaxed the perfect cell and nine of the defect's structures in HSE06, on the same lattice. The perfect cell's atoms moved by up to 0.04 Å, which gained 0.08 eV, and the defect's structures were given the same moves beforehand. The valence-band top is the perfect cell's highest level, moved by r²SCAN's step from its k-point to the true top. The gap of 4.70 eV is HSE06's by our DFT code on r²SCAN's structure, plus the 0.01 eV by which relaxing widened it at the cell's k-point. These values leave out spin–orbit coupling, which narrows the ground state's gap by 0.04 eV.", "With r²SCAN, VASP also relaxed the states that are stable or nearly so in a larger supercell, of 168 atoms whose images lie 12.8 Å apart, and corrected them likewise. That changed their energies by +0.44 eV at +4, +0.25 eV at +3, +0.10 eV at +2, +0.01 eV at +1, +0.02 eV at 0, +0.04 eV at −1 and +0.11 eV at −2. HSE06 wasn't run in that cell, and its energies at those charges are given the same changes. A still larger cell might move a level by up to as much again, either way.", "As the Fermi level rises through the gap, the defect's charge goes from +3 to +2, then +1, then 0, then −1, then −2. (+3/+2) lies 0.34 eV above the valence-band top and 4.36 eV below the conduction-band bottom. (+2/+1) lies 0.62 eV above the valence-band top and 4.09 eV below the conduction-band bottom. (+1/0) lies 1.52 eV above the valence-band top and 3.18 eV below the conduction-band bottom. (0/−1) lies 2.14 eV above the valence-band top and 2.57 eV below the conduction-band bottom. (−1/−2) lies 2.63 eV above the valence-band top and 2.08 eV below the conduction-band bottom.", "Counting from the valence-band top, the study from r²SCAN's energies, in HSE06's gap of 4.69 eV on r²SCAN's structure, has (+4/+3) at 0.42 eV; (+3/+2) at 0.73 eV; (+2/+1) at 1.00 eV; (+1/0) at 1.83 eV; (0/−1) at 2.33 eV; (−1/−2) at 2.77 eV.", "At a charge of −2, it has 6 O at 1.96 to 2.09 Å, where Ta had 6 O at 1.83 to 2.15 Å. At a charge of −1, with one unpaired electron and 71% of the atoms' spin on one Ir, it has 6 O at 1.92 to 2.05 Å, where Ta had 6 O at 1.83 to 2.15 Å. At a charge of 0, with two unpaired electrons and 87% of the atoms' spin on one Ir and one O, it has 6 O at 1.80 to 2.05 Å, where Ta had 6 O at 1.83 to 2.15 Å. At a charge of +1, with three unpaired electrons and 73% of the atoms' spin on one Ir and one O, it has 6 O at 1.81 to 2.01 Å, where Ta had 6 O at 1.83 to 2.15 Å. At a charge of +2, with two unpaired electrons and 61% of the atoms' spin on one Ir and one O, it has 6 O at 1.81 to 2.01 Å, where Ta had 6 O at 1.83 to 2.15 Å.", "The defect's own relaxation in HSE06 gained 0.09 eV at +4, 0.09 eV at +3, 0.08 eV at +2, 0.04 eV at +1, 0.04 eV at 0, 0.01 eV at −1, 0.01 eV at −2, 0.03 eV at −3 and 0.03 eV at −4.", "At a charge of 0 the defect can capture an electron from the conduction-band bottom, which frees 2.57 eV. The atoms then move, by 2.7 amu^½ Å in mass-weighted distance, and give 0.95 eV to phonons, so the emission peaks at 1.61 eV. Of that relaxation, 0.34 eV is the correction for the cell's size, mostly for the ions' polarisation beyond it. The motion and its forces are only those within the cell. By the forces that set off that motion, the phonons' mean energy is 82 meV, and so the Huang–Rhys factor is 12. That makes the band 0.66 eV wide at half its height in the cold, and 0.69 eV at 300 K. The two states' parabolas cross 0.68 eV up, which is the classical barrier to capture without light. Any error in HSE06's gap passes into these energies. Stiff modes rule the phonons' mean energy, so the Huang–Rhys factor is a lower bound. This isn't the light of a transition within Ir's own d or f shells, which wasn't calculated. In our one test, HSE06 put the emission of C in GaN 0.6 eV too low.", "The functionals r²SCAN and HSE06 agree that this defect can turn positive (a donor level) or negative (an acceptor level), but not on its charges: in r²SCAN it is stable at a charge of +4, +3, +2, +1, 0, −1 and −2; in HSE06 at +3, +2, +1, 0, −1 and −2. A level counts here however deep it is, and needn't dope the crystal. The defect has no settled list of charges in DD-RSH-CAM. Of the levels that can be compared, (+3/+2) differs most: r²SCAN and HSE06 put it 16% and 7% of the way up their gaps, and differ by 9% of the gap. Levels that aren't settled in DD-RSH-CAM are left out of this comparison, and the functionals may differ more on those. These results aren't independent: each hybrid starts from r²SCAN's structures and spins and tries no other charge, and r²SCAN takes HSE06's band edges.", "Across a series of dopants on Ta's site in this crystal, r²SCAN, HSE06 and DD-RSH-CAM mostly agree on the trend of the levels that all three give as values. Among 12 dopants, 37 pairs of those levels have the same charges and lie at least 5% of the gap apart in some functional, and all three put 31 of these pairs in the same order. That leaves out any level that one of them doesn't settle, on which they may agree less. On whether a dopant can turn positive, negative, both or neither anywhere in the gap, they agree for 11 of the 12 whose stable charges all three give."]}, "run_times": {"this_property": ["Our DFT code, r²SCAN single point (14 atoms, 60 k-points): 4 s on 4 vCPUs (AMD EPYC).", "Our DFT code, HSE06 single point with band energies (14 atoms, 36 k-points, bands at 7 k-points): 61 s on 16 vCPUs (AMD EPYC).", "Our DFT code, r²SCAN single point with band energies (14 atoms, 120 k-points, bands at 4 k-points): 8 s on 4 vCPUs (AMD EPYC).", "Our DFT code, r²SCAN DFPT Γ-point phonons, permittivity and Born charges with their ground state (14 atoms, 60 k-points, further k-points of its own for the field's response): 23 s on 16 vCPUs (AMD EPYC).", "pydefect, finite-size charge corrections, 100 runs: 1 to 3 s each on 4 vCPUs, summing to 3.7 min.", "Its runs, timed or not, include those on the perfect crystal, and the semilocal search for the defect's structures."]}}